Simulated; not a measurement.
{"molecule": "SnH2Br2", "what": "The cross section and rate for the ionisation of dibromodihydridotin by electrons, with its polarisability, in the gas", "formula": "H2Br2Sn", "about": "Each species is calculated as one molecule in vacuum, in its lowest form found. Molecules are chosen to fill series, and some have never been made.", "series": ["The ions of MH2Br2, in the gas", "The ions of SnBr2X2, in the gas", "The ions of SnH2X2, in the gas", "The ions of SnHₙBr2, in the gas", "The ions of SnH₄₋ₙBrₙ, in the gas", "The ions of SnH2Brₙ, in the gas"], "method": {"structure": "The lowest form found of the neutral, a singlet, from starts that the learned potential OrbMol-v2 proposed. It was relaxed in ωB97X-D3(BJ), in PySCF.", "cross_section": "The binary-encounter-Bethe (BEB) model of Kim and Rudd (Phys. Rev. A 50, 3954), a formula with no fitted constant, on the binding and kinetic energies of Hartree–Fock orbitals from PySCF 2.15.1. Those are in def2-TZVP. The level with the largest share (94%) of the orbital that ωB97X-D3(BJ)'s ion lacks is moved to ωB97M-V's vertical ionisation energy, as is any that lies above that, and the others keep Hartree–Fock's energies, which are often too deep. The rates depend strongly on those levels, so they're rougher than the peak. It's the total over all the ions that a collision gives, but leaves out excitation followed by autoionisation. Orbitals of like energies are listed together. Atoms beyond Ne have that basis uncontracted, and SBKJC core potentials, after Huo and Kim (Chem. Phys. Lett. 319, 576). Ionisation from those cores is left out.", "on_G₀W₀'s_levels": "The same sum, on ωB97X-D3(BJ)'s orbitals in that basis, with their binding energies from PySCF's G₀W₀ (density-fitted, by analytic continuation), and with no level moved. Each estimates a band of the photoelectron spectrum, without spin–orbit coupling, though beyond about 20 eV a real band often breaks up into satellites. Levels that DFT puts deeper than 40 eV only keep DFT's energies, and are marked so. A level's make-up is Löwdin's, in the free atoms' orbitals.", "dipole_and_polarisability": "ωB97M-V without its VV10 term, in PySCF, with all electrons in x2c-TZVPPall and diffuse functions. The polarisability is the electronic part alone, from the dipole in small static fields."}, "checks_against_measurements": ["On 13 measured peak cross sections of main-group molecules (etchants, CO2 and halides of Si, Ga, Ge and Sn), BEB on Hartree–Fock's levels is off by a mean of 1.54 Å² (20.6%), and it misses the limits that were set beforehand (20% in values, 50% in their differences, and 85% of those with the right sign). Its mean signed error is -9.8%, and its largest is 3.71 Å². Its differences between related molecules are 38% off, and 10 of the 11 that are clearly not zero have the right sign. On those 13, BEB on G₀W₀'s levels is off by 22.7%, and misses the limits too. On 7 more (alcohols, oxides of nitrogen and C2H2), which are too few to judge, the two are off by 12.5% and 20.6%, or 16.1% and 19.5% with a rough value for SiMe4.", "The rates, and the cross sections away from the peak, aren't checked.", "On 240 measured photoelectron bands up to 20 eV, of 50 small closed-shell molecules with no metal (matched in order), G₀W₀ is off by a mean of 0.24 eV (1.6%) and at most 1.0 eV, which passes the limit of 3% that was set beforehand. On 58 measured first bands of closed shells, many with heavy atoms, G₀W₀ is off by a mean of 0.15 eV (1.3%) and at most 0.5 eV, which passes the limit of 3% that was set beforehand. Radicals' aren't checked.", "On 16 measured polarisabilities (of hydrides, halides, three metallocenes and OsO4), ωB97M-V is off by a mean of 0.31 Å³ (3.6%), which passes the limit of 6% that was set beforehand, as do its trends. It had no case like this one, so this counts as unchecked."], "doubts": ["Some of these results are doubtful; see the notes after them."], "vertical_ionisation_energy_eV": {"ωB97M-V": 10.6, "PBE0-D3(BJ)": 10.22, "r²SCAN-D4": 10.02, "B2GP-PLYP-D3(BJ)": 10.49, "CCSD(T)": 10.64}, "Hartree–Fock_orbitals_[binding_eV,kinetic_eV,electrons]": [[11.3, 18.1, 4, "moved to the ionisation energy"], [11.6, 17.6, 4], [13.0, 16.6, 2], [13.3, 14.9, 2], [13.9, 12.2, 2], [18.7, 10.2, 2], [28.0, 12.7, 4]], "BEB_cross_section_Å²": {"12 eV": 0.529, "15 eV": 2.61, "20 eV": 5.99, "30 eV": 9.93, "50 eV": 12.4, "70 eV": 12.4, "100 eV": 11.5, "200 eV": 8.47, "500 eV": 4.68, "1000 eV": 2.77}, "its_peak": {"eV": 60, "Å²": 12.5}, "BEB_rate_coefficient_for_Maxwellian_electrons_m³_per_s": {"kT = 2 eV": {"value": 3.6e-16, "with_the_methods'_highest_and_lowest_ionisation_energies": [3.6e-16, 4.6e-16]}, "kT = 3 eV": {"value": 3.2e-15, "with_the_methods'_highest_and_lowest_ionisation_energies": [3.2e-15, 3.7e-15]}, "kT = 5 eV": {"value": 2.1e-14, "with_the_methods'_highest_and_lowest_ionisation_energies": [2.1e-14, 2.3e-14]}, "kT = 10 eV": {"value": 1e-13, "with_the_methods'_highest_and_lowest_ionisation_energies": [1e-13, 1.1e-13]}}, "on_G₀W₀'s_levels": {"G₀W₀_levels_[binding_eV,kinetic_eV,electrons,make-up]": [[10.8, 18.3, 4, "90% Br 4p"], [11.1, 17.7, 4, "97% Br 4p"], [12.5, 16.7, 2, "81% Br 4p"], [12.7, 14.9, 2, "57% Br 4p, 21% Sn 5p"], [13.3, 12.3, 2, "46% H 1s, 36% Sn 5p"], [17.5, 10.3, 2, "45% Sn 5s, 27% H 1s"], [24.2, 12.9, 4, "87% Br 4s"]], "BEB_cross_section_Å²": {"12 eV": 0.598, "15 eV": 2.95, "20 eV": 6.52, "30 eV": 10.7, "50 eV": 13.2, "70 eV": 13.2, "100 eV": 12.2, "200 eV": 8.92, "500 eV": 4.91, "1000 eV": 2.9}, "its_peak": {"eV": 58, "Å²": 13.4}, "BEB_rate_coefficient_for_Maxwellian_electrons_m³_per_s": {"kT = 2 eV": 4e-16, "kT = 3 eV": 3.5e-15, "kT = 5 eV": 2.3e-14, "kT = 10 eV": 1.1e-13}, "agreement": "Its first level, at 10.79 eV, is within 1% of ωB97M-V's vertical ionisation energy without its spin–orbit shift. Its peak is 6% above that on Hartree–Fock's levels, and its rate at kT = 3 eV is 10% above theirs."}, "in_ωB97M-V": {"dipole_moment_D": 2.19, "mean_polarisability_Å³": 12.4}, "atoms_in_ωB97X-D3(BJ)_Å": "Sn 0.000 0.000 0.000; H -1.615 -0.497 -0.036; H 0.567 0.635 1.460; Br 0.318 1.688 -1.743; Br 1.401 -1.917 -0.593", "notes_on_the_results": {"doubts": ["In PBE0-D3(BJ) and r²SCAN-D4, SnH2Br2⁺ at the neutral's structure slid away from the electronic state that it started in."]}, "run_times": ["ωB97X-D3(BJ) relaxations of a neutral species, with its vibrations, and its single points in four functionals and with spin–orbit coupling, and its ions at that structure, its Hartree–Fock orbitals and its dipole in small fields, in PySCF (5 atoms): 844 s on 4 vCPUs (AMD EPYC).", "ωB97X-D3(BJ) single points of a neutral and its cation, with the neutral's Hartree–Fock orbitals and G0W0 levels, in PySCF (5 atoms): 85 s on 4 vCPUs (Intel Xeon)."]}